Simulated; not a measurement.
{"formula": "Na2SO3", "space_group": "P-3", "property": "orbital make-up of the electronic states", "method": {"name": "r²SCAN, with Löwdin's projections of the states", "program": "our DFT code", "known_error": "In our tests on 61 crystals, our DFT code and VASP agreed within 0.05 eV on a centre and 1 point on a share nine times in ten, but another choice of orbitals often changes a share by 10 to 60% of itself, and typically moves a centre by 0.1 eV, or by 0.3 for an early metal's d and 0.7 for a metal's p."}, "notes": ["Our DFT code projects the states on free atoms' orbitals, made orthogonal by Löwdin's method, and our own script averages over energy, so counts and shares are approximate.", "A shell's centre is the mean energy of the middle 80% of its filled states, over all its element's atoms, and its marks are the means around their 10% and 90% points. Its count includes its share of the bonds, so a formally empty shell has one too.", "What a shell has below the lowest energy that is counted, as in the 2s bands of N, O and F, is left out, so its count can be short.", "Energies are from the valence-band top, and states are counted down to −12 eV. A shell may have gaps between its marks, so its centre is a mean and needn't be a level. Weight in a distant band can pull a mark far out, and the centre too.", "The shares of the highest filled and the lowest empty state are means over any states that are degenerate with them. Those within 0.3 eV can differ, since a flatter band nearby can outweigh that state.", "The rest of the states lies in shells that aren't named, such as most elements' outer s, or in no orbital, as between the atoms. At the lowest empty state it is so large that the named shells are a poor description. Most metals' empty p shells aren't projected on, so their neighbours' counts and shares take in part of that weight.", "The remaining notes are on the crystal's structure and ground state.", "The gap in r²SCAN is typically 20 to 30% too narrow, by our tests."], "caution": "The crystal's structure or ground state is in some doubt; see the notes after the results.", "structure": {"cell": {"a": 5.45, "c": 6.051}, "sites": [["Na", "1a", 0, 0, 0], ["Na", "1b", 0, 0, 0.5], ["Na", "2d", "1/3", "2/3", 0.1598], ["S", "2d", "1/3", "2/3", 0.664], ["O", "6g", 0.1213, 0.3809, 0.7669]], "relaxed_in": "r²SCAN", "starting_structure": "a calculated one from the Materials Project"}, "values": {"filled_shells": {"S 3p": {"electrons_per_atom": 2.1, "centre_eV": -5.34, "lower_mark_eV": -6.9, "upper_mark_eV": -0.4}, "O 2p": {"electrons_per_atom": 5.0, "centre_eV": -3.35, "lower_mark_eV": -6.9, "upper_mark_eV": -1.0}}, "shares_within_0.3_eV_of_the_valence_band_top_percent": {"O 2p": 61, "S 3p": 19, "the rest": 20}, "shares_within_0.3_eV_of_the_conduction_band_bottom_percent": {"S 3p": 40, "O 2p": 21, "the rest": 38}, "shares_of_the_highest_filled_state_percent": {"O 2p": 65, "S 3p": 16, "the rest": 19}, "shares_of_the_lowest_empty_state_percent": {"S 3p": 39, "O 2p": 21, "the rest": 40}}, "ground_state": {"method": "r²SCAN", "program": "our DFT code", "energy_above_hull_meV_per_atom": 69, "magnetic_order": "none"}, "notes_on_the_results": {"notes": ["The remaining notes are on the crystal's structure and ground state.", "Learned potentials relaxed some other structures of this formula and put them higher, and DFT didn't calculate them, so one may still be lower."]}, "run_times": {"this_property": ["Our DFT code, r²SCAN single point with density of states (12 atoms, 144 k-points, 1,296-point k-mesh for the density of states): 11 s on 16 vCPUs (AMD EPYC)."]}}